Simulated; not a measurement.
{"formula": "Ag8Si", "space_group": "I4/mmm", "property": "relaxed structure and formation energy", "method": {"name": "r²SCAN", "program": "dft", "known_error": "On alloys and other crystals with few anions or none in our tests, it missed measured formation enthalpies by 0.05 eV per atom and volumes by 1.5% on average. Its competing phases and elements may have used any of our builds. Put on one zero, their energies agreed within 0.13 meV per atom in nine of ten, but about one magnetic run in fifty ended in another state."}, "notes": ["A learned potential took the relaxation's first steps, and DFT finished it. No distortion of lower symmetry was looked for, except any that an order of spins or orbitals brings, so the crystal may be unstable against one.", "The hull is built from a list of measured and predicted phases of these elements, in the same method. Most of those were relaxed by a learned potential and then loosely by DFT, which in a few left the potential's cell as it was.", "In our tests the cohesive energies of 22 transition metals missed by 0.4 eV per atom on average, and a compound carries its elements' errors in proportion.", "The states at the Fermi level are averaged over about 0.1 eV.", "A label such as Ag1 counts that element's sites, in the structure's order.", "The formation energy is relative to fcc Ag and diamond Si.", "Our list of phases has no other structure of this formula, so none was compared."], "structure": {"cell": {"a": 8.648, "c": 4.088}, "sites": [["Ag", "8h", 0.336, 0.336, 0], ["Ag", "8i", 0.331, 0, 0], ["Si", "2a", 0, 0, 0]], "relaxed_in": "r²SCAN", "before_relaxation": {"source": "a calculated one from the Alexandria database", "space_group": "I4/mmm", "cell": {"a": 8.639, "c": 4.238}, "sites": [["Ag", "8h", 0.3359, 0.3359, 0], ["Ag", "8i", 0.3293, 0, 0], ["Si", "2a", 0, 0, 0]]}}, "values": {"formation_energy_eV_per_atom": 0.099, "energy_above_hull_meV_per_atom": 99, "cohesive_energy_eV_per_atom": 2.97, "band_gap_eV": 0.0, "states_at_fermi_level_per_eV_per_atom": 0.27, "unenhanced_sommerfeld_coefficient_mJ_per_K2_per_mol_of_atoms": 0.63, "density_g_per_cm3": 9.68, "volume_Å3_per_atom": 16.99, "magnetic_order": "none", "dimensions_of_bonding": 3, "is_polar": false, "nearest_neighbours_Å": {"Ag–Ag": 2.84, "Ag–Si": 2.86}, "neighbours": {"Ag1": "10 Ag at 2.84 to 2.93 Å and 2 Si at 2.86 Å [cuboctahedron]", "Ag2": "1 Si at 2.86 Å and 11 Ag (4 at 2.88, 6 at 2.91 and 1 at 2.92 Å) [cuboctahedron]", "Si": "12 Ag at 2.86 Å [cuboctahedron]"}, "lowest_mixture_of_other_formulas": [{"formula": "Ag", "share_of_atoms": 0.889}, {"formula": "Si", "share_of_atoms": 0.111}], "energy_above_that_mixture_meV_per_atom": 99}, "notes_on_the_results": {"notes": ["No lower state came from starting with parallel or opposed spins."]}, "run_times": {"relaxation_and_ground_state": ["The learned potential PET-MAD, first guess at the structure, which DFT may not use (9 atoms): 12 s on 4 vCPUs (AMD EPYC).", "r²SCAN single point, 7 runs: from 7 s (9 atoms, 192 k-points, light settings) to 27 s (18 atoms, 96 k-points, spin-polarised, light settings) on 4 vCPUs (Intel Xeon), summing to 1.7 min.", "r²SCAN single point, 2 runs (18 atoms, 96 k-points, spin-polarised, light settings): 10 to 16 s each on 16 vCPUs (AMD EPYC).", "r²SCAN relaxation (9 atoms, 320 k-points, 7 steps): 9 s on 16 vCPUs (Intel Xeon).", "r²SCAN single point with band energies (9 atoms, 320 k-points, bands at 150 k-points): 9 s on 16 vCPUs (Intel Xeon).", "Together these used 19 vCPU-minutes."]}}